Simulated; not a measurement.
{"material": "amorphous SiO₂/largely crystalline HfO₂ with an oxide layer of Bi, at 10.9×10¹⁴ cations/cm²", "family": "thinner and thicker dipole layers between amorphous silica and largely crystalline hafnia", "design": {"dopant": "Bi", "codopant": null, "share": 50, "cations": 12}, "added_cations_1e14_per_cm2": {"Bi": 10.88}, "method": "Learned potentials made this structure. NEP89 quenched the two films, and PET-MAD relaxed them, and then, with every mass set to 25 u, melted the middle of the stack at 5000 K, held it at 3200 K for 4.5 ps, cooled it to 1400 K in 9 ps and then to 100 K, and relaxed it. r²SCAN at 500 eV (PAW, Γ point, dipole correction) then relaxed it for up to 12 steps, towards 0.12 eV/Å. Atoms tagged 0 stayed where the potentials put them, and those tagged 2 moved as one body. The undoped stacks' and crystalline oxides' values were calculated beforehand in the DFT code, with the same PAW files. A threshold shift is the vacuum step of a blank, which is the same stack with a layer of HfO₂, less this stack's. The blank's layer has as many cations as this one. What HSE06 adds to the blank is taken from a blank with eight. No cell was tested for whether bonds still join the silica to the hafnia.", "check_against_measurements": "At this dose the method failed its check. With La, Al and Y, mean shifts from the blank were 0.37 V off, where predicting no shift gives 0.29, though the three came out in the measured order. From the stack with no layer, which wasn't the check's zero, they were 0.20 V off. The measured values were interpolated or scaled from other doses, and the other elements and quantities are unchecked at this one. No measured shift was compared for Bi.", "limits": "There is no silicon channel, gate metal or fixed charge, and the layer was put at the interface by hand. The potentials have no explicit long-range electrostatics. PET-MAD's energies favour large dipoles more than r²SCAN's do, so it probably exaggerates differences between layers. The slab's free faces can set its gap. The melt's height is fixed by an assumed volume for each oxide, which the added thickness mostly repeats.", "note": "This is one small glass. Its step scatters from glass to glass by 0.6 to 1.2 V, depending on the layer, so only the mean of many is a prediction. A state's shares are as the DFT code divides it among the atoms, and another division would give other shares.", "zero_of_the_shifts": "The blank only adds HfO₂ to HfO₂, which should shift nothing, yet its vacuum step lies 0.41 ± 0.05 V from that of the stack with no layer, for an unknown cause. So the zero of these shifts is unsure by about that much, and those from the blank were mostly more negative than the measured ones.", "threshold_shift_of_all_cells_V": {"mean": -0.987, "standard_error": 0.062, "cells": 127, "mean_from_the_stack_with_no_layer": -0.577}, "r2SCAN": {"vacuum_step_hafnia_less_silica_eV": -0.338, "slab_gap_eV": 2.829, "highest_filled_state_shares": {"O": 0.78, "Si": 0.0, "Hf": 0.04, "Bi": 0.18}, "lowest_empty_state_shares": {"O": 0.43, "Si": 0.0, "Hf": 0.04, "Bi": 0.53}, "threshold_shift_V": -1.913, "largest_force_left_eV_per_angstrom": 0.364, "dopants": {"Bi": {"effective_coordination_number": 3.87, "oxygen_bond_angstrom": 2.197, "share_of_its_oxygens_on_Si": 0.35, "share_of_its_oxygens_on_Hf": 0.56}}, "Si_O_Si_bridges": 42, "oxygens_on_one_Si": 12, "O_O_bonds": 0}, "structure_from_the_learned_potentials": {"cell_angstrom": [10.5, 10.5, 31.0], "elements": "O O O O O Si Si Si Si O Si Si O O O O O O O O Si Si O O Si Si O O O O Si O O Si Si O O Si O O Si Si Si Si O Si O O O O O O Si Si O O O Si O O O O O Si O O O O O Si O O Hf O Hf Hf Hf Hf O O O O O O O O O O O Hf O O O O O O O O O O O O O O Hf Hf Hf O O O O O Hf Hf Hf O O O O O Hf Hf Hf Hf Hf Hf O Hf O Hf Hf O O O O O Hf Hf O O Hf O O O O O O Bi Bi O Bi O O Bi O Bi O Bi O O Bi Bi O O O Bi O Bi O O Bi O Bi O", "tags": "011010011110010011100101011000111100001111111011100001110000000000111001221111211121211221222121121212211212212121211212122122221122111121222112111111111111111111111111111111", "positions_angstrom": [[1.5, 6.109, 8.516], [9.399, 4.395, 12.011], [10.462, 2.233, 11.167], [9.453, 1.032, 5.189], [9.589, 9.089, 12.437], [4.208, 8.184, 6.194], [9.647, 2.476, 5.984], [9.689, 7.935, 11.355], [0.533, 0.956, 10.36], [3.976, 9.33, 10.614], [7.129, 4.051, 9.413], [3.072, 6.487, 8.383], [7.533, 4.379, 7.885], [0.068, 6.69, 12.024], [8.498, 3.562, 5.57], [2.8, 2.696, 7.508], [1.882, 1.4, 9.585], [1.466, 4.528, 11.38], [5.604, 7.373, 11.438], [9.347, 2.106, 7.547], [7.524, 4.675, 6.299], [0.033, 5.25, 11.252], [7.769, 8.031, 7.628], [3.614, 2.996, 11.004], [6.704, 9.218, 7.658], [0.092, 6.8, 8.863], [8.17, 7.447, 11.143], [3.265, 4.152, 5.424], [8.193, 6.123, 5.914], [9.105, 8.671, 5.388], [2.622, 3.629, 12.15], [5.846, 10.29, 18.35], [9.657, 0.469, 9.603], [5.2, 2.615, 10.975], [9.963, 10.041, 5.7], [0.976, 9.902, 5.181], [5.645, 8.907, 6.473], [2.952, 1.328, 8.373], [5.433, 0.963, 10.952], [2.093, 2.34, 12.99], [6.936, 6.462, 11.486], [4.074, 7.736, 11.107], [9.029, 2.892, 11.48], [6.498, 3.537, 17.114], [9.973, 5.549, 9.741], [2.338, 2.895, 5.952], [5.777, 3.218, 12.332], [3.56, 6.762, 9.917], [6.922, 5.386, 10.283], [3.351, 7.867, 7.547], [0.69, 3.065, 5.819], [9.98, 10.101, 7.323], [4.397, 5.188, 6.062], [5.021, 10.326, 9.847], [6.032, 9.283, 9.147], [6.411, 2.077, 16.38], [5.934, 4.643, 5.859], [2.359, 10.478, 5.796], [3.961, 5.355, 7.63], [3.424, 9.337, 5.374], [2.252, 0.192, 7.428], [2.692, 1.472, 5.201], [4.458, 0.77, 8.636], [8.807, 7.499, 6.521], [10.143, 7.243, 7.384], [4.354, 6.725, 5.447], [10.421, 8.081, 9.879], [8.224, 3.055, 10.09], [5.749, 3.208, 9.566], [9.003, 0.622, 8.104], [7.481, 0.161, 7.674], [3.21, 7.736, 12.474], [3.976, 5.026, 25.39], [5.126, 3.275, 25.815], [8.231, 8.498, 21.656], [2.916, 1.534, 21.652], [0.356, 6.801, 20.452], [0.288, 3.356, 20.368], [10.376, 3.284, 25.819], [1.622, 10.298, 22.114], [4.116, 3.212, 21.919], [1.545, 3.339, 22.16], [2.684, 3.282, 25.766], [4.426, 8.559, 20.215], [5.447, 5.026, 24.001], [9.373, 6.787, 21.938], [9.539, 8.324, 19.93], [5.446, 8.528, 23.999], [10.373, 10.283, 25.814], [5.575, 10.258, 20.461], [7.931, 10.282, 25.764], [7.973, 8.532, 23.807], [5.447, 1.529, 23.996], [1.615, 1.817, 20.134], [2.681, 10.279, 25.761], [9.289, 10.32, 21.68], [3.19, 6.537, 15.64], [2.725, 1.534, 23.806], [5.948, 4.669, 16.074], [2.724, 8.533, 23.802], [7.98, 3.841, 17.7], [5.123, 10.278, 25.811], [5.121, 6.776, 25.814], [4.194, 4.948, 20.073], [5.463, 6.747, 20.326], [1.312, 10.284, 24.288], [8.198, 1.56, 21.668], [7.974, 5.03, 23.809], [10.372, 6.78, 25.815], [9.435, 1.779, 19.761], [7.929, 6.785, 25.765], [9.538, 5.149, 19.997], [6.565, 3.278, 24.289], [5.558, 3.27, 20.479], [1.315, 3.285, 24.291], [4.123, 6.722, 21.867], [6.817, 6.81, 22.085], [7.976, 1.534, 23.808], [6.829, 10.229, 22.137], [7.933, 3.282, 25.766], [2.974, 4.982, 21.763], [3.974, 8.527, 25.387], [9.224, 8.531, 25.392], [8.174, 5.082, 21.656], [6.561, 6.778, 24.29], [9.227, 5.03, 25.393], [2.68, 6.783, 25.757], [3.979, 1.528, 25.39], [1.585, 6.712, 22.156], [9.388, 5.546, 17.715], [6.562, 10.279, 24.289], [0.196, 8.533, 24.002], [6.89, 8.506, 20.108], [6.834, 3.3, 22.169], [5.41, 3.26, 18.327], [4.101, 10.355, 21.903], [9.228, 1.533, 25.393], [3.022, 8.54, 21.695], [0.197, 1.537, 24.003], [2.725, 5.028, 23.804], [1.31, 6.782, 24.286], [4.543, 6.66, 18.269], [9.342, 3.296, 21.804], [0.195, 5.032, 24.0], [7.742, 6.632, 18.191], [1.124, 10.461, 11.512], [0.819, 6.396, 18.3], [2.702, 5.302, 18.23], [5.293, 6.743, 16.286], [7.133, 8.213, 15.955], [0.88, 9.11, 16.462], [8.286, 2.233, 12.728], [6.788, 1.572, 20.277], [2.246, 6.366, 13.811], [0.146, 3.626, 18.128], [9.42, 1.99, 17.649], [9.748, 7.7, 16.852], [10.168, 0.273, 13.532], [1.65, 10.209, 14.232], [9.72, 9.627, 15.228], [2.872, 0.367, 12.705], [4.684, 1.266, 17.616], [4.292, 1.467, 19.931], [1.654, 4.986, 20.196], [7.075, 5.81, 12.972], [7.992, 8.694, 18.025], [3.333, 4.705, 13.142], [7.107, 3.815, 13.809], [6.711, 4.997, 20.257], [1.722, 8.338, 20.177], [8.751, 7.405, 14.898], [9.112, 5.426, 15.732], [0.423, 10.26, 20.172], [0.371, 0.17, 17.697]]}, "structure_after_r2SCAN": {"cell_angstrom": [10.5, 10.5, 31.0], "elements": "O O O O O Si Si Si Si O Si Si O O O O O O O O Si Si O O Si Si O O O O Si O O Si Si O O Si O O Si Si Si Si O Si O O O O O O Si Si O O O Si O O O O O Si O O O O O Si O O Hf O Hf Hf Hf Hf O O O O O O O O O O O Hf O O O O O O O O O O O O O O Hf Hf Hf O O O O O Hf Hf Hf O O O O O Hf Hf Hf Hf Hf Hf O Hf O Hf Hf O O O O O Hf Hf O O Hf O O O O O O Bi Bi O Bi O O Bi O Bi O Bi O O Bi Bi O O O Bi O Bi O O Bi O Bi O", "tags": "011010011110010011100101011000111100001111111011100001110000000000111001221111211121211221222121121212211212212121211212122122221122111121222112111111111111111111111111111111", "positions_angstrom": [[1.5, 6.109, 8.516], [9.479, 4.453, 12.048], [10.424, 2.208, 11.242], [9.453, 1.032, 5.189], [9.484, 9.172, 12.249], [4.208, 8.184, 6.194], [9.647, 2.476, 5.984], [9.645, 7.931, 11.287], [0.511, 0.958, 10.407], [3.951, 9.309, 10.58], [7.133, 4.034, 9.41], [3.072, 6.487, 8.383], [7.533, 4.379, 7.885], [0.109, 6.737, 11.924], [8.498, 3.562, 5.57], [2.8, 2.696, 7.508], [1.856, 1.373, 9.584], [1.494, 4.542, 11.277], [5.584, 7.384, 11.447], [9.347, 2.106, 7.547], [7.524, 4.675, 6.299], [0.063, 5.268, 11.198], [7.769, 8.031, 7.628], [3.633, 3.024, 10.856], [6.704, 9.218, 7.658], [0.083, 6.789, 8.847], [8.154, 7.337, 11.141], [3.265, 4.152, 5.424], [8.193, 6.123, 5.914], [9.105, 8.671, 5.388], [2.692, 3.682, 12.037], [5.114, 10.216, 18.171], [9.65, 0.49, 9.601], [5.202, 2.573, 10.88], [9.963, 10.041, 5.7], [0.976, 9.902, 5.181], [5.645, 8.907, 6.473], [2.952, 1.328, 8.373], [5.434, 0.924, 10.927], [2.191, 2.424, 12.924], [6.871, 6.41, 11.444], [4.048, 7.731, 11.112], [9.044, 2.954, 11.582], [5.837, 3.495, 16.995], [9.957, 5.532, 9.699], [2.338, 2.895, 5.952], [5.773, 3.179, 12.223], [3.56, 6.75, 9.914], [6.788, 5.388, 10.202], [3.351, 7.867, 7.547], [0.69, 3.065, 5.819], [9.98, 10.101, 7.323], [4.397, 5.188, 6.062], [5.005, 10.296, 9.833], [6.023, 9.26, 9.135], [5.721, 2.051, 16.242], [5.934, 4.643, 5.859], [2.359, 10.478, 5.796], [3.961, 5.355, 7.63], [3.424, 9.337, 5.374], [2.252, 0.192, 7.428], [2.692, 1.472, 5.201], [4.458, 0.77, 8.636], [8.807, 7.499, 6.521], [10.143, 7.243, 7.384], [4.354, 6.725, 5.447], [10.358, 8.089, 9.81], [8.242, 3.131, 10.181], [5.808, 3.106, 9.471], [9.003, 0.622, 8.104], [7.481, 0.161, 7.674], [3.181, 7.753, 12.47], [3.307, 4.968, 25.241], [4.457, 3.218, 25.666], [7.547, 8.433, 21.509], [2.245, 1.471, 21.503], [-0.282, 6.726, 20.307], [-0.358, 3.306, 20.203], [9.707, 3.227, 25.67], [0.958, 10.234, 21.962], [3.448, 3.148, 21.787], [0.87, 3.278, 21.997], [2.015, 3.225, 25.616], [3.744, 8.506, 20.088], [4.778, 4.969, 23.852], [8.718, 6.724, 21.776], [8.854, 8.219, 19.723], [4.777, 8.47, 23.849], [9.704, 10.226, 25.664], [4.9, 10.197, 20.294], [7.262, 10.225, 25.615], [7.304, 8.474, 23.658], [4.778, 1.472, 23.847], [0.935, 1.745, 19.964], [2.013, 10.222, 25.612], [8.595, 10.253, 21.523], [2.847, 6.512, 15.638], [2.057, 1.477, 23.657], [5.382, 4.697, 16.008], [2.055, 8.476, 23.652], [7.347, 3.709, 17.58], [4.454, 10.221, 25.662], [4.452, 6.719, 25.664], [3.514, 4.864, 19.946], [4.797, 6.709, 20.228], [0.643, 10.227, 24.139], [7.518, 1.504, 21.522], [7.306, 4.973, 23.66], [9.703, 6.723, 25.666], [8.756, 1.724, 19.583], [7.261, 6.727, 25.615], [8.868, 5.116, 19.792], [5.896, 3.221, 24.14], [4.893, 3.208, 20.351], [0.646, 3.227, 24.141], [3.444, 6.66, 21.733], [6.158, 6.762, 21.945], [7.307, 1.476, 23.659], [6.148, 10.167, 21.974], [7.264, 3.224, 25.616], [2.294, 4.914, 21.625], [3.305, 8.47, 25.238], [8.556, 8.474, 25.243], [7.512, 5.022, 21.51], [5.892, 6.721, 24.14], [8.559, 4.973, 25.244], [2.011, 6.726, 25.608], [3.31, 1.471, 25.24], [0.911, 6.664, 21.998], [8.735, 5.44, 17.572], [5.894, 10.222, 24.14], [-0.473, 8.476, 23.853], [6.222, 8.437, 19.945], [6.177, 3.235, 22.012], [4.74, 3.256, 18.198], [3.436, 10.313, 21.743], [8.559, 1.476, 25.244], [2.337, 8.5, 21.546], [-0.471, 1.48, 23.853], [2.056, 4.971, 23.655], [0.641, 6.725, 24.136], [3.906, 6.592, 18.222], [8.679, 3.248, 21.624], [-0.473, 4.975, 23.851], [6.968, 6.544, 17.895], [1.114, 10.484, 11.577], [0.32, 6.343, 18.109], [2.224, 5.177, 18.093], [4.939, 6.776, 16.347], [6.835, 8.205, 15.55], [0.476, 8.528, 16.897], [8.296, 2.365, 12.864], [6.123, 1.513, 20.115], [2.148, 6.347, 13.699], [-0.498, 3.558, 17.971], [8.768, 1.928, 17.49], [9.114, 7.475, 16.842], [10.267, 0.009, 13.688], [1.8, 10.305, 14.269], [10.124, 8.8, 14.926], [2.916, 0.442, 12.691], [3.995, 1.242, 17.469], [3.622, 1.433, 19.776], [0.986, 4.929, 20.042], [6.996, 5.702, 12.902], [7.437, 8.622, 17.845], [3.393, 4.792, 12.994], [6.929, 3.769, 13.841], [6.044, 4.949, 20.126], [1.04, 8.291, 19.994], [8.418, 7.236, 14.647], [8.574, 5.213, 15.591], [-0.29, 10.212, 19.999], [-0.607, -0.299, 17.58]]}, "run_times": ["melt and quench of 2 cells with the learned potential PET-MAD, 64 runs (174 atoms): 2,103 to 5,799 s each on 4 vCPUs (AMD EPYC, Intel Xeon).", "r²SCAN relaxation, 127 runs (174 atoms): 125 to 728 s each on 16 vCPUs (AMD EPYC, Intel Xeon).", "HSE06 single point, 4 runs (174 atoms): 515 to 901 s each on 16 vCPUs (AMD EPYC)."]}